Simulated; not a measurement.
{"formula": "Li6FeO4", "space_group": "P4_2/nmc", "property": "Bader charges", "method": {"name": "r²SCAN+U (U = 2.5 eV on Fe), with Bader's analysis of the density", "program": "our DFT code", "known_error": "In our tests on over 100 crystals, our DFT code's and VASP's mean charges of an element differed by 0.01 e in the median, and by about 0.3 e at most, in perchlorates, where our DFT code's match a calculation with all the electrons."}, "notes": ["A Bader charge is not an oxidation state: in a salt it's usually smaller, and in an alloy it also counts how the atoms share the space.", "Our own script averages the atoms' charges, and gives any maximum of the density on a bond between two like atoms of a non-metal or metalloid to those atoms.", "The remaining notes are on the crystal's structure and ground state.", "In our tests on oxides, the gap in r²SCAN with a U missed measured ones by 0.5 eV on average, and was about as often too wide as too narrow.", "r²SCAN+U can choose the wrong magnetic order, or give one to a crystal that really has none."], "caution": "The crystal's structure or ground state is in some doubt; see the notes after the results.", "values": {"mean_charges_e": {"Li": 0.88, "Fe": 1.26, "O": -1.63}, "mean_basin_volumes_Å3": {"Li": 2.9, "Fe": 12.5, "O": 17.3}}, "structure": {"origin_choice": 2, "cell": {"a": 6.584, "c": 4.585}, "sites": [["Li", "4d", 0.25, 0.25, 0.2003], ["Li", "8f", 0.5353, 0.4647, 0.25], ["Fe", "2a", 0.75, 0.25, 0.75], ["O", "8g", 0.25, 0.0173, 0.4605]], "relaxed_in": "r²SCAN+U (U = 2.5 eV on Fe)", "starting_structure": "a calculated one from the Materials Project"}, "ground_state": {"method": "r²SCAN+U", "program": "our DFT code", "energy_above_hull_meV_per_atom": 37, "magnetic_order": "ferromagnetic", "kind_of_order_is_decided_in_this_method": false}, "notes_on_the_results": {"notes": ["The remaining notes are on the crystal's structure and ground state.", "The lowest calculated mixture of competing phases rests on the fitted energy of Fe, with which that metal's compounds are usually off by 0.1 eV for each of its atoms, and seldom by over 0.3. Alloys and other metal-rich compounds of Fe are left out in r²SCAN+U, and one of them might lower the mixture.", "The magnetic order is undecided, since the lowest states are too close to rank with confidence.", "The gap depends on the order: in r²SCAN+U and on the same k-points, another state, with opposed spins and no net moment, has a gap that is 0.26 eV wider."]}, "run_times": {"this_property": ["Our DFT code, r²SCAN+U single point with Bader charges (22 atoms, 192 k-points, spin-polarised): 31 s on 16 vCPUs (Intel Xeon)."]}}